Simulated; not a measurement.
{"formula": "Sr2GaSbTe5", "space_group": "Cmc2_1", "property": "electric field gradients and quadrupole couplings", "method": {"name": "r²SCAN+rVV10", "program": "dft", "known_error": "In our tests on 74 crystals, 83 quadrupole couplings of various elements lay typically 10% from the measured ones, and within 25% four times in five, though small ones can be far off."}, "notes": ["The gradients are for atoms at rest. Vzz is the tensor's principal value of largest size. A coupling is the size of eQVzz/h, for the isotope's tabulated quadrupole moment Q (Stone, IAEA, INDC(NDS)-0833, 2021). A site's number counts its element's sites in the structure's order.", "Spin–orbit coupling is left out, which can move the gradients at and beside Sb and Te. In our tests it moved some heavy elements' by next to nothing, and Bi's in Bi₂Se₃ by over half.", "The remaining notes are on the crystal's structure and ground state.", "Without spin–orbit coupling, a narrow gap in r²SCAN+rVV10 of a compound of Sb, Te, Hg or Tl can be too wide as well as too narrow."], "caution": "Some of these results are doubtful; see the notes after them.", "values": {"sites": {"Sr1": {"Vzz_1e21_V_per_m2": -2.48, "asymmetry": 0.82, "isotope": "87Sr", "quadrupole_coupling_size_MHz": 18.3, "highest_NQR_line_MHz": 2.88}, "Sr2": {"Vzz_1e21_V_per_m2": -2.59, "asymmetry": 0.6, "isotope": "87Sr", "quadrupole_coupling_size_MHz": 19.1, "highest_NQR_line_MHz": 3.09}, "Ga": {"Vzz_1e21_V_per_m2": -2.94, "asymmetry": 0.6, "isotope": "69Ga", "quadrupole_coupling_size_MHz": 12.1, "highest_NQR_line_MHz": 6.43}, "Sb": {"Vzz_1e21_V_per_m2": -6.4, "asymmetry": 0.17, "Vzz_axis": "towards a neighbouring Te", "isotope": "121Sb", "quadrupole_coupling_size_MHz": 84.0, "highest_NQR_line_MHz": 25.1}, "Te1": {"Vzz_1e21_V_per_m2": 29.2, "asymmetry": 0.92}, "Te2": {"Vzz_1e21_V_per_m2": -33.7, "asymmetry": 0.17}, "Te3": {"Vzz_1e21_V_per_m2": 13.9, "asymmetry": 0.03}, "Te4": {"Vzz_1e21_V_per_m2": 40.8, "asymmetry": 0.25}, "Te5": {"Vzz_1e21_V_per_m2": 34.1, "asymmetry": 0.12}}}, "structure": {"cell": {"a": 4.377, "b": 19.837, "c": 13.618}, "sites": [["Sr", "4a", 0, 0.1121, 0], ["Sr", "4a", 0, 0.1256, 0.3669], ["Ga", "4a", 0, 0.4371, 0.2471], ["Sb", "4a", 0, 0.211, 0.6586], ["Te", "4a", 0, 0.0448, 0.6359], ["Te", "4a", 0, 0.2824, 0.0071], ["Te", "4a", 0, 0.3122, 0.3202], ["Te", "4a", 0, 0.3556, 0.6813], ["Te", "4a", 0, 0.4971, 0.911]], "relaxed_in": "r²SCAN+rVV10", "starting_structure": "a calculated one from the Alexandria database"}, "ground_state": {"method": "r²SCAN+rVV10", "program": "dft", "energy_above_hull_meV_per_atom": 15, "magnetic_order": "none"}, "notes_on_the_results": {"notes": ["By Löwdin's projections, Sb's p orbital along the axis of Vzz holds 0.89 electrons, and the two across it 0.87 each on average. These counts move charge from anions to cations, so they compare only between sites with like neighbours, and to about 0.03 electron. In our tests an imbalance of under 0.2 electron followed the gradient poorly.", "Where the asymmetry is near 1, Vzz's sign and axis say little."]}, "run_times": {"this_property": ["r²SCAN+rVV10 single point with electric field gradients (18 atoms, 80 k-points): 35 s on 16 vCPUs (AMD EPYC).", "r²SCAN+rVV10 single point (18 atoms, 80 k-points): 44 s on 16 vCPUs (AMD EPYC).", "Together these used 21 vCPU-minutes."]}}